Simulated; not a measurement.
{"formula": "Pr2MgNi2", "space_group": "P4/mbm", "property": "plasma frequency and Fermi velocity", "method": {"name": "r²SCAN", "program": "Our DFT code and BoltzTraP2 26.3.1", "known_error": "In our tests on 28 metals, its plasma frequencies missed the measured ones by 13% in the median and were mostly too high, most of all in the magnets Fe and FeSn, at 1.7 and 2.6 times the measured."}, "notes": ["BoltzTraP2 interpolated the bands from 252 irreducible k-points. The sums over the Fermi surface are at 300 K, without spin–orbit coupling. The plasma frequency is Drude's, unscreened. All electrons are taken to have one mean free path λ, which isn't calculated. Correlations that make electrons heavier are left out.", "The remaining notes are on the crystal's structure and ground state.", "Pr is calculated as trivalent, with its 4f electrons held in the core, so their moment and levels are left out. Its PAW file is pslibrary's, regenerated with an added f projector that was set by agreement with VASP."], "structure": {"cell": {"a": 7.547, "c": 3.893}, "sites": [["Pr", "4g", 0.1764, 0.6764, 0], ["Mg", "2b", 0, 0, 0.5], ["Ni", "4h", 0.3845, 0.8845, 0.5]], "relaxed_in": "r²SCAN", "starting_structure": "a calculated one from the Materials Project"}, "values": {"plasma_frequency_eV": 3.2, "rms_fermi_velocity_1e5_m_per_s": 3.65, "resistivity_times_mean_free_path_1e-16_ohm_m2": 18.7, "lowest_plasma_frequency_eV": 2.98, "highest_plasma_frequency_eV": 3.59, "resistivity_times_mean_free_path_along_best_axis_1e-16_ohm_m2": 14.2, "resistivity_times_mean_free_path_along_worst_axis_1e-16_ohm_m2": 22.2}, "ground_state": {"method": "r²SCAN", "program": "our DFT code", "energy_above_hull_meV_per_atom": 0, "magnetic_order_without_4f_moments": "none"}, "notes_on_the_results": {"notes": ["The plasma frequency is 2.98 eV in the ab plane and 3.59 along c, with a root mean square of 3.20. On their own k-mesh, these sums have 0.65 states per eV and atom at the Fermi level.", "The resistivity times λ is 22.2 × 10⁻¹⁶ Ω m² in the ab plane and 14.2 along c, with a harmonic mean of 18.7."]}, "run_times": {"this_property": ["Our DFT code, r²SCAN single point with band energies (10 atoms, 192 k-points, bands at 48 k-points): 19 s on 4 vCPUs (AMD EPYC).", "Our DFT code, r²SCAN single point with band energies, 4 runs (10 atoms, 192 k-points): from 11 s (bands at 106 k-points) to 17 s (bands at 320 k-points) on 16 vCPUs (AMD EPYC), summing to 59 s.", "BoltzTraP2, band interpolation and Boltzmann transport, 3 runs (10 atoms): from 3 s (9 bands, 48 irreducible k-points) to 4 s (10 bands, 252 irreducible k-points) on 4 vCPUs (AMD EPYC), summing to 10 s.", "Together these used 18 vCPU-minutes."]}}